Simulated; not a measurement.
{"formula": "Au3Ge", "space_group": "Pmm2", "property": "Mössbauer parameters", "of": {"nucleus": "197Au"}, "method": {"name": "r²SCAN", "program": "dft", "known_error": "Those of linear gold(I) were 11 to 38% too small, and those of square-planar gold(III) up to 1.9 mm/s off, most of all where the measured one is near zero."}, "notes": ["Spin–orbit coupling is left out, which can move the gradients at and beside Au. In our tests it moved some heavy elements' by next to nothing, and Bi's in Bi₂Se₃ by over half.", "Where the asymmetry is near 1, the signs and Vzz's axis say little."], "caution": "The crystal's structure or ground state is in some doubt; see the notes after the results.", "structure": {"cell": {"a": 2.946, "b": 4.765, "c": 5.055}, "sites": [["Au", "1a", 0, 0, 0], ["Au", "1b", 0, 0.5, 0.3289], ["Au", "1c", 0.5, 0, 0.5039], ["Ge", "1d", 0.5, 0.5, 0.8281]], "relaxed_in": "r²SCAN", "starting_structure": "a calculated one from the Alexandria database"}, "values": {"sites": {"Au1": {"isomer_shift_mm_per_s": null, "quadrupole_splitting_mm_per_s": 1.01, "Vzz_1e21_V_per_m2": 8.55, "asymmetry": 0.86, "Vzz_axis": "along b"}, "Au2": {"isomer_shift_mm_per_s": null, "quadrupole_splitting_mm_per_s": 1.0, "Vzz_1e21_V_per_m2": 8.24, "asymmetry": 0.97}, "Au3": {"isomer_shift_mm_per_s": null, "quadrupole_splitting_mm_per_s": 0.68, "Vzz_1e21_V_per_m2": 6.3, "asymmetry": 0.34, "Vzz_axis": "along b"}}}, "ground_state": {"method": "r²SCAN", "program": "dft", "energy_above_hull_meV_per_atom": 149, "magnetic_order": "none"}, "notes_on_the_results": {"notes": ["The parameters are for atoms at rest. Velocities are for the γ ray of 77.3 keV. The splitting has the sign of eQVzz, for the ground level's tabulated quadrupole moment Q of +547 mb (Stone, IAEA, INDC(NDS)-0833, 2021). A site's number counts its element's sites in the structure's order.", "At Au1 the isomer shift comes out as +0.13 mm/s.", "At Au2 the isomer shift comes out as 0.00 mm/s.", "At Au2 the asymmetry is so near 1 that the quadrupole splitting and Vzz have no sign.", "At Au3 the isomer shift comes out as −0.65 mm/s.", "By Löwdin's projections in the DFT code, Au1's d orbitals hold 9.71 electrons, and dxy + dx²−y² − (dxz + dyz)/2 − dz² is +0.04, with z along the axis of Vzz; Au2's d orbitals hold 9.72 electrons, and dxy + dx²−y² − (dxz + dyz)/2 − dz² is −0.04, with z along the axis of Vzz; Au3's d orbitals hold 9.74 electrons, and dxy + dx²−y² − (dxz + dyz)/2 − dz² is +0.02, with z along the axis of Vzz. These counts move charge from anions to cations, so they compare only between sites with like neighbours, and to about 0.03 electron. A positive imbalance makes Vzz more positive, but uneven p orbitals, which aren't counted, often outweigh it.", "The isomer shift is against a source in Pt, from the density at the nucleus by a straight line that is fitted to the measured shifts of 12 sites. It misses those by nearly a fifth of their range, so the shift isn't given as a value.", "The remaining notes are on the crystal's structure and ground state.", "Another structure of this formula, one built by analogy in space group Pmmn, lies 21 meV per atom below the crystal."]}, "run_times": {"this_property": ["r²SCAN single point with electric field gradients (4 atoms, 13,824 k-points): 36 s on 16 vCPUs (Intel Xeon).", "r²SCAN single point with electric field gradients on a coarser k-mesh as a check (4 atoms, 5,472 k-points): 62 s on 4 vCPUs (Intel Xeon).", "r²SCAN single point (4 atoms, 2,880 k-points): 66 s on 4 vCPUs (Intel Xeon).", "Together these used 18 vCPU-minutes."]}}